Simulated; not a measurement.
{"formula": "Gd2SiO5", "space_group": "C2/c", "property": "magnetic ground state among collinear orders", "method": {"name": "r²SCAN", "program": "dft", "known_error": "On compounds whose moments are Gd's in our tests, it told rightly whether a magnet has a net moment or is an antiferromagnet in 74 of 88, and gave a net moment to 14 of the 68 antiferromagnets. Its competing phases and elements may have used one too. Put on one zero, their energies agreed within 0.13 meV per atom in nine of ten, but about one magnetic run in fifty ended in another state."}, "notes": ["The moments are spins alone, and a site's is that within a sphere whose radius is about 0.4 of its atom's shortest bond.", "A label such as Gd1 counts that element's sites, in the structure's order.", "The gap in r²SCAN is typically 20 to 30% too narrow, by our tests."], "caution": "Some of these results are doubtful; see the notes after them.", "structure": {"cell": {"a": 14.57, "b": 6.811, "c": 10.578, "beta": 122.15}, "sites": [["Gd", "8f", 0.0369, 0.246, 0.4641], ["Gd", "8f", 0.1422, 0.1253, 0.8338], ["Si", "8f", 0.1806, 0.4102, 0.3089], ["O", "8f", 0.0181, 0.0947, 0.8978], ["O", "8f", 0.0909, 0.4966, 0.6465], ["O", "8f", 0.1186, 0.2138, 0.3174], ["O", "8f", 0.1987, 0.4367, 0.9388], ["O", "8f", 0.2049, 0.1433, 0.6729]], "relaxed_in": "r²SCAN", "starting_structure": "a calculated one from the Open Quantum Materials Database"}, "values": {"magnetic_order": "antiferromagnetic", "kind_of_order_is_decided_in_this_method": true, "net_moment_μB_per_formula_unit": 0.0, "site_moments_μB": {"Gd1": [6.85, -6.85], "Gd2": [6.84, -6.84]}, "list_of_orders": [{"order": "the ground state's order (spins opposed in all of the Gd1–Gd2 pairs at 3.45 Å, all of the Gd2–Gd2 pairs at 3.53 Å, all at 3.66 Å and none of the Gd1–Gd2 pairs at 4.24 Å)", "energy_meV_per_magnetic_atom": -3.4}, {"order": "spins opposed in all of the Gd1–Gd2 pairs at 3.45 Å, all of the Gd2–Gd2 pairs at 3.53 Å, none at 3.66 Å and none of the Gd1–Gd2 pairs at 4.24 Å", "energy_meV_per_magnetic_atom": -3.0}, {"order": "spins opposed in half of the Gd1–Gd2 pairs at 3.45 Å, all of the Gd2–Gd2 pairs at 3.53 Å, all at 3.66 Å and half of the Gd1–Gd2 pairs at 4.24 Å", "energy_meV_per_magnetic_atom": -2.9}, {"order": "spins opposed in all of the Gd1–Gd2 pairs at 3.45 Å, none of the Gd2–Gd2 pairs at 3.53 Å, all at 3.66 Å and all of the Gd1–Gd2 pairs at 4.24 Å", "energy_meV_per_magnetic_atom": -2.6}, {"order": "parallel spins", "energy_meV_per_magnetic_atom": 0}]}, "ground_state": {"method": "r²SCAN", "program": "dft", "energy_above_hull_meV_per_atom": 0}, "notes_on_the_results": {"notes": ["By their coarse meshes of k-points, the list's energies can be several meV off.", "Spins are opposed in all of the Gd1–Gd2 pairs at 3.45 Å and in all of the Gd2–Gd2 pairs at 3.53 Å. The spins form alternating (100) layers, 0.9 to 2.7 Å apart. The pairs that O bridges at over 140° are Gd–O–Gd at 4.24 Å (140°), all parallel.", "This is the lowest state found from 52 collinear starts. The list's distances and energies, per Gd, are from rougher runs with fewer k-points, on the structure relaxed from parallel spins. With the full k-points, and relaxed only where that promised a gain, this state lies 3.4 meV per Gd below parallel spins. Relaxing this order promised next to no gain, so its structure is the one to which the parallel start relaxed. The list leaves out further states, from −2.8 up."]}}